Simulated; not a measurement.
{"formula": "SnGeO4", "space_group": "Cmmm", "property": "point defect", "of": {"defect": "interstitial H"}, "method": {"name": "HSE06 supercell at one k-point, with the atoms held where r²SCAN left them after a search in PBEsol, and corrected for its size", "program": "VASP 6.6.1, with our DFT code for the band gap and the permittivities, and pydefect 0.10.1 for the correction", "known_error": "Hydrogen's levels were 0.09 eV from measured ones on average in eight semiconductors."}, "notes": ["Charges from +1 to −1 were calculated, in a supercell of 78 atoms whose images lie 9.7 Å apart. There, at one mean-value k-point, away from Γ, VASP relaxed twelve defect structures with PBEsol, and then, with r²SCAN, the best at each charge that the defect held. A relaxation stops, often at its first step in the second functional, once it is predicted to gain under 4 meV more in the first or 8 meV in the second, and that gain is counted. One that runs out of steps may have up to 50 meV left. The size correction (after Kumagai and Oba) uses a static permittivity of 11.7 to 13.8 by axis.", "Only its likeliest places were calculated, so a lower one may have been missed. Only the nearest neighbours are listed, so longer bonds may be left out.", "The remaining notes are on the crystal's structure and ground state.", "The gap of an oxide of Zn, Cd, In or tetravalent Sn in r²SCAN is often half the real one."], "caution": "Some of these results are doubtful; see the notes after them.", "values": {"host_band_gap_eV": 2.97, "stable_charges": [1, 0], "transition_levels": [{"charges": "+1/0", "above_valence_band_eV": 2.95, "below_conduction_band_eV": 0.02, "kind": "shallow donor"}]}, "structure": {"cell": {"a": 6.428, "b": 6.545, "c": 3.043}, "sites": [["Sn", "2a", 0, 0, 0], ["Ge", "2c", 0.5, 0, 0.5], ["O", "4h", 0.2084, 0, 0.5], ["O", "4i", 0, 0.3166, 0]], "relaxed_in": "r²SCAN", "starting_structure": "a calculated one from the Open Quantum Materials Database"}, "ground_state": {"method": "r²SCAN", "program": "our DFT code", "energy_above_hull_meV_per_atom": 51, "magnetic_order": "none"}, "notes_on_the_results": {"notes": ["VASP then ran HSE06 on two of the defect's structures and on the perfect cell, with the atoms held. Those are the states that were stable in r²SCAN or might become so, and the hybrid hasn't tested any other charge. The valence-band top is the perfect cell's highest level, moved by r²SCAN's step from its k-point to the true top, and the gap of 3.0 eV is HSE06's by our DFT code. These values leave out spin–orbit coupling, which hardly changes the ground state's gap.", "As the Fermi level rises through the gap, the defect's charge goes from +1 to 0. (+1/0) is shallow: no deeper state of its electron was found, and a hydrogen-like model with a calculated band mass of 0.23 free-electron masses binds it by roughly 0.02 eV. No negative state was found to be stable in the gap.", "Counting from the valence-band top, the study from r²SCAN's energies, in the same gap, has (+1/0) shallow, about 0.02 eV from the conduction-band bottom by a hydrogen-like model.", "At a charge of +1, it has 1 O at 0.99 Å.", "In HSE06 some of the charge is in a band at a charge of 0, so that state is left out.", "These further numbers aren't settled. A state at a charge of 0 isn't counted, since some of the charge is in a band. If it is counted, then by HSE06's own states, at +1 and 0, (+1/0) lies 0.85 eV inside the conduction band. The energy of so spread an electron depends on the cell. At its one k-point, the perfect crystal's lowest empty level lies 1.18 eV above the conduction-band bottom, and the electron gains up to 0.16 eV by exchange with itself.", "A shallow level's depth isn't the hybrid's own, since the model takes its mass and permittivity from the study in r²SCAN. HSE06 often makes so wide a gap too narrow, by a few tenths of an eV or, in the widest, by over 2 eV, so levels may lie further from one edge or both than is given, and one just inside the true gap may be missed."]}, "run_times": {"this_property": ["Our DFT code, r²SCAN single point (6 atoms, 128 k-points): 4 s on 4 vCPUs (Intel Xeon 6975P-C).", "Our DFT code, HSE06 single point (6 atoms, 128 k-points): 8 s on 16 vCPUs (Intel Xeon).", "Our DFT code, r²SCAN single point with band energies (6 atoms, 432 k-points, bands at 4 k-points): 6 s on 4 vCPUs (Intel Xeon 6975P-C).", "Our DFT code, r²SCAN DFPT Γ-point phonons, permittivity and Born charges with their ground state (6 atoms, 216 k-points, further k-points of its own for the field's response): 48 s on 4 vCPUs (Intel Xeon 6975P-C).", "pydefect, finite-size charge corrections, 14 runs: 2 to 5 s each on 4 vCPUs, summing to 35 s.", "Its runs, timed or not, include those on the perfect crystal, and the semilocal search for the defect's structures."]}}